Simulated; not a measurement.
{"material": "amorphous SiO₂/largely crystalline HfO₂ with an oxide layer of 75% Zr and 25% Gd", "family": "dipole layers between amorphous silica and largely crystalline hafnia", "design": {"dopant": "Gd", "codopant": "Zr", "share": 75}, "added_cations_1e14_per_cm2": {"Gd": 1.81, "Zr": 5.44}, "method": "Learned potentials made this structure. NEP89 quenched the two films, and PET-MAD relaxed them, and then, with every mass set to 25 u, melted the middle of the stack at 5000 K, held it at 3200 K for 4.5 ps, cooled it to 1400 K in 9 ps and then to 100 K, and relaxed it. r²SCAN in VASP at 420 eV (PAW, Γ point, dipole correction) then relaxed it for up to 12 steps, towards 0.12 eV/Å. Atoms tagged 0 stayed where the potentials put them, and those tagged 2 moved as one body. A threshold shift is the vacuum step of a blank, which is the same stack with a layer of HfO₂, less this stack's. The learned potential is poor for open 4f shells, so it melted Y in place of Gd, and only the DFT relaxation tells the two apart. There Gd is trivalent, with its 4f electrons held in the core, so their levels are left out of the gap. Our DFT code has no PAW file of Eu, Gd or Yb with 4f in the core, so VASP calculated these cells. The undoped ones are our DFT code's.", "check_against_measurements": "This method missed its check: for six elements, differences between mean shifts were 0.32 V off, where 0.25 was allowed and predicting no change gives 0.44. That supports a large change's direction, and not its size. The other quantities are unchecked. Measured with Gd alone, in other stacks: about −0.35 V from a cap of unknown dose, though +0.11 V without the gate's silicon overlayer (Caraveo-Frescas et al., Applied Physics Letters, 2012). No measured shift was compared for Zr.", "limits": "There is no silicon channel, gate metal or fixed charge, and the layer was put at the interface by hand. The potentials have no explicit long-range electrostatics. PET-MAD's energies favour large dipoles more than r²SCAN's do, so it probably exaggerates differences between layers. The slab's free faces can set its gap. The melt's height is fixed by an assumed volume for each oxide, which the added thickness mostly repeats.", "note": "This is one small glass. Its step scatters from glass to glass by 0.6 to 1.2 V, depending on the layer, so only the mean of many is a prediction. A state's shares are of its weight inside VASP's PAW spheres, and another division would give other shares.", "zero_of_the_shifts": "The blank only adds HfO₂ to HfO₂, which should shift nothing, yet its vacuum step lies 0.26 ± 0.05 V from that of the stack with no layer, for an unknown cause. So the zero of these shifts is unsure by about that much, and those from the blank were mostly more negative than the measured ones. This layer's mean shift is negative from the blank and positive from the stack with no layer, so the calculation doesn't show which way it moves a threshold.", "threshold_shift_of_all_cells_V": {"mean": -0.094, "standard_error": 0.072, "cells": 128, "mean_from_the_stack_with_no_layer": 0.171}, "r2SCAN": {"vacuum_step_hafnia_less_silica_eV": -1.61, "slab_gap_eV": 4.101, "highest_filled_state_shares": {"O": 0.95, "Si": 0.0, "Hf": 0.0, "Gd": 0.04, "Zr": 0.0}, "lowest_empty_state_shares": {"O": 0.15, "Si": 0.0, "Hf": 0.23, "Gd": 0.01, "Zr": 0.61}, "threshold_shift_V": -0.286, "largest_force_left_eV_per_angstrom": 0.068, "dopants": {"Gd": {"effective_coordination_number": 4.67, "oxygen_bond_angstrom": 2.234, "share_of_its_oxygens_on_Si": 0.5, "share_of_its_oxygens_on_Hf": 0.3}, "Zr": {"effective_coordination_number": 4.67, "oxygen_bond_angstrom": 2.063, "share_of_its_oxygens_on_Si": 0.56, "share_of_its_oxygens_on_Hf": 0.36}}, "Si_O_Si_bridges": 40, "oxygens_on_one_Si": 16, "O_O_bonds": 0}, "structure_from_the_learned_potentials": {"cell_angstrom": [10.5, 10.5, 29.0], "elements": "O O O O Si Si O Si Si Si Si O O Si O O O O Si O O O Si O O O Si Si O Si Si Si Si O O O O Si O O O Si O Si O O O O Si O O O O O O Si Si O Si O O O O O Si O O O O Si O O Hf O O O O O O O O O O O O O O Hf O Hf O Hf O O Hf O O O O O Hf Hf O Hf O O O O O Hf O Hf Hf Hf O Hf O Hf O Hf O O O O O O Hf Hf Hf O Hf O O O Hf Hf Hf O O O O Hf Hf O O Gd Zr O Zr O O O O Gd O Zr O O O Zr O O O O Zr Zr O", "tags": "11100110101111110100100100100100010101110111101110000011010011101010010111211112112221122211221212112121222222211222121212121112221211212112111211111111111111111111111", "positions_angstrom": [[2.124, 0.78, 9.971], [10.26, 7.637, 12.454], [8.392, 3.44, 14.778], [1.158, 9.436, 7.187], [10.282, 9.322, 7.993], [5.987, 0.925, 16.445], [1.841, 3.458, 10.687], [3.871, 9.848, 6.501], [9.736, 3.029, 13.954], [7.702, 5.45, 6.453], [3.595, 0.252, 9.402], [3.87, 6.957, 10.33], [1.21, 5.958, 11.017], [9.019, 7.422, 13.461], [5.001, 1.527, 11.501], [9.592, 3.325, 12.363], [6.388, 6.367, 6.254], [0.642, 10.498, 12.006], [8.786, 3.986, 8.846], [4.925, 8.612, 6.331], [10.264, 4.532, 9.263], [4.45, 1.598, 8.823], [5.206, 7.167, 7.014], [9.97, 1.57, 10.371], [5.641, 7.363, 8.579], [8.546, 9.056, 5.413], [6.193, 6.72, 12.381], [4.771, 2.083, 7.309], [7.656, 3.997, 5.718], [1.268, 4.722, 9.913], [1.164, 9.407, 5.575], [3.706, 4.853, 7.909], [9.131, 0.048, 5.816], [4.864, 4.877, 9.07], [3.899, 6.18, 6.974], [8.092, 3.438, 10.186], [9.299, 10.493, 7.446], [8.855, 2.436, 11.208], [7.511, 7.658, 12.765], [6.133, 5.528, 13.427], [9.624, 7.906, 7.533], [0.581, 0.384, 10.437], [1.598, 6.41, 13.827], [6.218, 1.412, 12.519], [4.056, 9.661, 10.561], [0.422, 7.996, 5.167], [1.134, 9.913, 14.628], [6.345, 6.171, 10.869], [5.225, 6.311, 9.722], [3.931, 3.467, 7.078], [6.352, 2.299, 7.177], [4.395, 0.877, 6.266], [0.125, 0.099, 5.11], [2.744, 9.601, 5.316], [5.018, 7.884, 12.394], [0.838, 0.519, 13.51], [9.46, 7.758, 5.897], [8.862, 8.595, 14.584], [7.792, 2.586, 6.524], [8.871, 6.288, 5.677], [2.295, 2.617, 16.3], [7.719, 1.518, 11.872], [9.069, 6.002, 14.162], [8.246, 1.367, 5.534], [3.803, 8.236, 11.324], [8.867, 2.793, 7.735], [2.252, 1.362, 13.647], [2.251, 5.004, 8.608], [7.91, 5.144, 8.058], [1.254, 6.934, 12.312], [3.472, 9.816, 8.089], [0.079, 9.606, 9.559], [1.996, 2.615, 18.467], [3.601, 7.421, 18.157], [1.5, 9.533, 23.888], [8.503, 5.984, 20.175], [0.779, 0.837, 18.165], [7.209, 5.661, 16.328], [5.896, 0.769, 18.091], [6.742, 6.034, 23.89], [5.78, 9.507, 19.835], [3.199, 6.05, 20.229], [1.814, 7.782, 22.071], [9.558, 9.538, 23.838], [9.554, 6.042, 23.845], [8.556, 7.838, 18.275], [0.513, 2.557, 19.98], [5.595, 0.785, 23.459], [4.345, 4.292, 21.878], [8.187, 6.038, 22.368], [5.757, 2.472, 19.959], [4.691, 7.729, 19.791], [4.345, 0.785, 21.873], [7.07, 4.287, 22.075], [7.287, 6.01, 18.523], [7.069, 0.786, 22.074], [4.608, 4.778, 15.715], [4.301, 6.045, 23.836], [5.804, 6.074, 20.041], [0.03, 6.298, 16.597], [5.599, 4.286, 23.462], [4.578, 0.787, 19.758], [7.069, 7.786, 22.077], [4.628, 4.304, 19.801], [1.818, 0.785, 22.07], [9.597, 0.786, 21.884], [9.556, 2.536, 23.839], [6.744, 9.536, 23.89], [1.815, 4.289, 22.065], [2.933, 9.534, 22.354], [4.302, 9.537, 23.827], [9.858, 0.847, 19.753], [1.939, 9.697, 18.583], [0.352, 0.784, 23.465], [9.596, 4.289, 21.885], [5.594, 7.786, 23.463], [3.295, 0.879, 18.191], [0.353, 4.285, 23.466], [8.637, 4.258, 18.084], [0.35, 7.783, 23.469], [0.445, 9.614, 20.04], [1.499, 6.031, 23.889], [8.444, 9.53, 20.21], [1.499, 2.538, 23.882], [3.307, 4.339, 18.312], [3.228, 2.52, 20.196], [7.204, 2.607, 18.528], [2.935, 6.036, 22.357], [8.185, 9.536, 22.367], [4.302, 2.537, 23.826], [9.927, 4.292, 19.739], [6.743, 2.536, 23.886], [0.817, 4.27, 18.151], [3.25, 9.522, 20.157], [8.187, 2.536, 22.365], [9.939, 7.821, 19.765], [2.934, 2.538, 22.352], [6.991, 10.126, 16.239], [8.472, 2.623, 20.183], [9.597, 7.783, 21.884], [0.505, 6.051, 19.932], [1.965, 6.02, 18.453], [7.322, 9.498, 18.492], [4.344, 7.785, 21.875], [5.334, 7.939, 15.185], [3.218, 2.597, 12.01], [6.291, 4.086, 14.825], [10.103, 1.445, 14.03], [2.685, 0.722, 15.714], [0.989, 7.913, 18.282], [0.322, 3.93, 14.79], [2.341, 8.15, 12.011], [8.41, 0.804, 18.325], [1.147, 7.869, 15.61], [5.944, 2.59, 13.616], [6.832, 9.06, 14.485], [6.311, 10.492, 13.332], [4.652, 0.703, 15.593], [6.062, 7.635, 18.009], [9.21, 5.1, 15.951], [2.646, 6.283, 16.26], [2.445, 9.429, 16.633], [3.225, 4.108, 13.479], [6.598, 2.421, 16.415], [2.379, 4.53, 15.076], [4.752, 6.664, 16.507], [6.086, 4.34, 18.351]]}, "structure_after_r2SCAN": {"cell_angstrom": [10.5, 10.5, 29.0], "elements": "O O O O Si Si O Si Si Si Si O O Si O O O O Si O O O Si O O O Si Si O Si Si Si Si O O O O Si O O O Si O Si O O O O Si O O O O O O Si Si O Si O O O O O Si O O O O Si O O Hf O O O O O O O O O O O O O O Hf O Hf O Hf O O Hf O O O O O Hf Hf O Hf O O O O O Hf O Hf Hf Hf O Hf O Hf O Hf O O O O O O Hf Hf Hf O Hf O O O Hf Hf Hf O O O O Hf Hf O O Gd Zr O Zr O O O O Gd O Zr O O O Zr O O O O Zr Zr O", "tags": "11100110101111110100100100100100010101110111101110000011010011101010010111211112112221122211221212112121222222211222121212121112221211212112111211111111111111111111111", "positions_angstrom": [[2.124, 0.787, 9.941], [10.278, 7.676, 12.401], [8.409, 3.524, 14.716], [1.158, 9.436, 7.187], [10.282, 9.322, 7.993], [6.059, 1.018, 16.404], [1.833, 3.461, 10.678], [3.871, 9.848, 6.501], [9.766, 3.118, 13.912], [7.702, 5.45, 6.453], [3.597, 0.26, 9.394], [3.873, 6.959, 10.339], [1.218, 5.97, 11.003], [9.042, 7.475, 13.415], [5.076, 1.513, 11.446], [9.629, 3.399, 12.317], [6.388, 6.367, 6.254], [0.671, 10.55, 12.004], [8.786, 3.986, 8.846], [4.925, 8.612, 6.331], [10.258, 4.542, 9.269], [4.45, 1.598, 8.823], [5.206, 7.167, 7.014], [9.984, 1.593, 10.354], [5.641, 7.363, 8.579], [8.546, 9.056, 5.413], [6.215, 6.788, 12.362], [4.771, 2.083, 7.309], [7.656, 3.997, 5.718], [1.264, 4.73, 9.905], [1.164, 9.407, 5.575], [3.706, 4.853, 7.909], [9.131, 0.048, 5.816], [4.858, 4.882, 9.081], [3.899, 6.18, 6.974], [8.082, 3.443, 10.181], [9.299, 10.493, 7.446], [8.887, 2.466, 11.196], [7.532, 7.725, 12.73], [6.153, 5.603, 13.415], [9.624, 7.906, 7.533], [0.591, 0.402, 10.424], [1.602, 6.438, 13.803], [6.263, 1.442, 12.496], [4.055, 9.676, 10.555], [0.422, 7.996, 5.167], [1.161, 10.032, 14.639], [6.36, 6.202, 10.861], [5.228, 6.319, 9.724], [3.931, 3.467, 7.078], [6.352, 2.299, 7.177], [4.395, 0.877, 6.266], [0.125, 0.099, 5.11], [2.744, 9.601, 5.316], [5.03, 7.929, 12.372], [0.877, 0.608, 13.492], [9.46, 7.758, 5.897], [8.92, 8.65, 14.541], [7.792, 2.586, 6.524], [8.871, 6.288, 5.677], [2.352, 2.73, 16.273], [7.782, 1.546, 11.906], [9.065, 6.053, 14.107], [8.246, 1.367, 5.534], [3.806, 8.258, 11.31], [8.867, 2.793, 7.735], [2.297, 1.446, 13.624], [2.251, 5.004, 8.608], [7.91, 5.144, 8.058], [1.264, 6.959, 12.284], [3.472, 9.816, 8.089], [0.077, 9.615, 9.563], [2.085, 2.741, 18.41], [3.689, 7.528, 18.112], [1.624, 9.652, 23.802], [8.605, 6.098, 20.1], [0.865, 0.946, 18.096], [7.234, 5.77, 16.3], [5.97, 0.868, 18.045], [6.867, 6.154, 23.804], [5.88, 9.631, 19.788], [3.308, 6.169, 20.168], [1.939, 7.902, 21.985], [9.682, 9.657, 23.752], [9.678, 6.161, 23.759], [8.636, 7.963, 18.227], [0.604, 2.671, 19.899], [5.719, 0.904, 23.373], [4.469, 4.411, 21.792], [8.311, 6.158, 22.282], [5.852, 2.58, 19.884], [4.797, 7.857, 19.722], [4.469, 0.904, 21.786], [7.194, 4.406, 21.989], [7.368, 6.141, 18.471], [7.193, 0.906, 21.988], [4.645, 4.851, 15.697], [4.425, 6.164, 23.75], [5.901, 6.199, 19.966], [0.006, 6.397, 16.562], [5.723, 4.406, 23.376], [4.67, 0.906, 19.689], [7.193, 7.906, 21.991], [4.733, 4.416, 19.732], [1.942, 0.904, 21.984], [9.721, 0.906, 21.798], [9.681, 2.656, 23.753], [6.868, 9.656, 23.804], [1.939, 4.408, 21.979], [3.057, 9.654, 22.268], [4.426, 9.657, 23.741], [9.954, 0.962, 19.671], [2.03, 9.813, 18.532], [0.476, 0.904, 23.379], [9.72, 4.408, 21.799], [5.718, 7.905, 23.377], [3.362, 0.991, 18.146], [0.477, 4.405, 23.38], [8.72, 4.363, 18.022], [0.474, 7.903, 23.383], [0.541, 9.73, 19.964], [1.623, 6.151, 23.803], [8.555, 9.654, 20.139], [1.624, 2.658, 23.796], [3.401, 4.453, 18.267], [3.335, 2.638, 20.126], [7.296, 2.728, 18.471], [3.059, 6.156, 22.271], [8.309, 9.656, 22.28], [4.426, 2.656, 23.74], [10.024, 4.412, 19.665], [6.867, 2.655, 23.8], [0.916, 4.399, 18.108], [3.356, 9.632, 20.084], [8.311, 2.655, 22.279], [10.037, 7.938, 19.687], [3.058, 2.657, 22.266], [7.063, 10.215, 16.21], [8.575, 2.749, 20.11], [9.721, 7.903, 21.798], [0.597, 6.173, 19.871], [2.068, 6.133, 18.425], [7.401, 9.616, 18.445], [4.468, 7.904, 21.788], [5.379, 8.01, 15.16], [3.306, 2.668, 11.977], [6.3, 4.141, 14.781], [10.146, 1.541, 14.002], [2.735, 0.823, 15.695], [1.077, 8.021, 18.217], [0.35, 4.011, 14.757], [2.349, 8.174, 11.999], [8.484, 0.925, 18.276], [1.164, 7.966, 15.597], [5.944, 2.655, 13.554], [6.892, 9.116, 14.478], [6.335, 10.547, 13.347], [4.71, 0.809, 15.572], [6.151, 7.769, 17.969], [9.227, 5.17, 15.911], [2.684, 6.362, 16.252], [2.532, 9.526, 16.602], [3.286, 4.195, 13.46], [6.666, 2.518, 16.374], [2.399, 4.634, 15.036], [4.823, 6.727, 16.485], [6.184, 4.457, 18.306]]}, "run_times": ["melt and quench of 2 cells with the learned potential PET-MAD, 64 runs (167 atoms): 2,199 to 8,080 s each on 4 vCPUs (AMD EPYC, Intel Xeon).", "r²SCAN relaxation in VASP, 128 runs (167 atoms): 835 to 5,429 s each on 16 vCPUs (AMD EPYC, Intel Xeon).", "HSE06 single point in VASP, 4 runs (167 atoms): 1,705 to 3,071 s each on 16 vCPUs (AMD EPYC, Intel Xeon)."]}